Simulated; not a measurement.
{"formula": "LaNi4Rh", "space_group": "Cmmm", "property": "plasma frequency and Fermi velocity", "method": {"name": "r²SCAN", "program": "The DFT code and BoltzTraP2 26.3.1", "known_error": "In our tests on 28 metals, its plasma frequencies missed the measured ones by 13% in the median and were mostly too high, most of all in the magnets Fe and FeSn, at 1.7 and 2.6 times the measured."}, "notes": ["BoltzTraP2 interpolated the bands from 981 irreducible k-points. The sums over the Fermi surface are at 300 K, without spin–orbit coupling. The plasma frequency is Drude's, unscreened. All electrons are taken to have one mean free path λ, which isn't calculated. Correlations that make electrons heavier are left out.", "These are the figures of the magnetic order that is given, and can change much with that order.", "The remaining notes are on the crystal's structure and ground state.", "r²SCAN can give a metal moments that are too large, or that the real one lacks, and can choose the wrong order."], "values": {"plasma_frequency_eV": 3.71, "rms_fermi_velocity_1e5_m_per_s": 3.18, "resistivity_times_mean_free_path_1e-16_ohm_m2": 13.0, "lowest_plasma_frequency_eV": 3.53, "highest_plasma_frequency_eV": 3.96, "resistivity_times_mean_free_path_along_best_axis_1e-16_ohm_m2": 11.6, "resistivity_times_mean_free_path_along_worst_axis_1e-16_ohm_m2": 13.9, "spin_polarisation_of_current_percent": -6}, "structure": {"cell": {"a": 4.885, "b": 9.048, "c": 3.984}, "sites": [["La", "2a", 0, 0, 0], ["Ni", "4f", 0.25, 0.25, 0.5], ["Ni", "4i", 0, 0.3186, 0], ["Rh", "2c", 0.5, 0, 0.5]], "relaxed_in": "r²SCAN", "starting_structure": "a calculated one from the Materials Project"}, "ground_state": {"method": "r²SCAN", "program": "dft", "energy_above_hull_meV_per_atom": 6, "magnetic_order": "ferromagnetic"}, "notes_on_the_results": {"notes": ["The plasma frequency is 3.96 eV along c, 3.62 along b and 3.53 along a, with a root mean square of 3.71.", "The resistivity times λ is 11.6 × 10⁻¹⁶ Ω m² along c, 13.7 along a and 13.9 along b, with a harmonic mean of 13.0.", "The mean plasma frequency is 2.55 eV for the majority spin and 2.70 eV for the minority spin, which add in squares. In these sums the two spins have 0.18 and 0.58 states per eV and atom, with root-mean-square velocities of 4.48 and 2.65 × 10⁵ m/s. With one relaxation time, the current's spin polarisation is 6%, in favour of the minority spin."]}, "run_times": {"this_property": ["r²SCAN single point with band energies, 6 runs (6 atoms, 960 k-points, spin-polarised): from 13 s (bands at 150 k-points) to 22 s (bands at 320 k-points) on 16 vCPUs (AMD EPYC), summing to 1.9 min.", "BoltzTraP2, band interpolation and Boltzmann transport, 3 runs (6 atoms, 12 bands): from 7 s (150 irreducible k-points) to 9 s (981 irreducible k-points) on 4 vCPUs (AMD EPYC), summing to 24 s.", "Together these used 31 vCPU-minutes."]}}